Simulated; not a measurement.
{"formula": "RbSr(BH4)3", "space_group": "Pna2_1", "property": "electric field gradients and quadrupole couplings", "method": {"name": "r²SCAN", "program": "dft", "known_error": "In our tests on 74 crystals, 83 quadrupole couplings of various elements lay typically 10% from the measured ones, and within 25% four times in five, though small ones can be far off."}, "notes": ["The gradients are for atoms at rest. Vzz is the tensor's principal value of largest size. A coupling is the size of eQVzz/h, for the isotope's tabulated quadrupole moment Q (Stone, IAEA, INDC(NDS)-0833, 2021). A site's number counts its element's sites in the structure's order.", "Our tests had no ²H.", "The remaining notes are on the crystal's structure and ground state.", "The gap in r²SCAN is typically 20 to 30% too narrow, by our tests."], "caution": "The crystal's structure or ground state is in some doubt; see the notes after the results.", "structure": {"cell": {"a": 8.123, "b": 8.008, "c": 11.738}, "sites": [["Rb", "4a", 0.027, -0.0032, -0.052], ["Sr", "4a", 0.022, 0.4949, 0.2047], ["B", "4a", 0.0325, 0.5661, 0.4587], ["B", "4a", 0.1644, 0.1765, 0.6714], ["B", "4a", 0.3083, 0.6892, 0.7482], ["H", "4a", 0.062, 0.3468, 1.0139], ["H", "4a", 0.0211, 0.1989, 0.6452], ["H", "4a", 0.1359, 0.5023, 0.5204], ["H", "4a", 0.1035, 0.654, 0.3892], ["H", "4a", -0.0467, 0.4549, 0.4141], ["H", "4a", 0.0478, 0.1782, 0.2191], ["H", "4a", 0.2949, 0.791, 0.8256], ["H", "4a", 0.226, 0.7346, 0.6668], ["H", "4a", 0.2193, 0.2935, 0.726], ["H", "4a", 0.2524, 0.6582, 0.0852], ["H", "4a", 0.1702, 0.0503, 0.7293], ["H", "4a", 0.2336, 0.053, 0.2827]], "relaxed_in": "r²SCAN", "starting_structure": "a calculated one from the Materials Project"}, "values": {"sites": {"Rb": {"Vzz_1e21_V_per_m2": 2.01, "asymmetry": 0.39, "isotope": "87Rb", "quadrupole_coupling_size_MHz": 6.48, "highest_NQR_line_MHz": 3.32}, "Sr": {"Vzz_1e21_V_per_m2": -1.31, "asymmetry": 0.8, "isotope": "87Sr", "quadrupole_coupling_size_MHz": 9.69, "highest_NQR_line_MHz": 1.53}, "B1": {"Vzz_1e21_V_per_m2": -0.138, "asymmetry": 0.54, "Vzz_axis": "towards a neighbouring H", "isotope": "11B", "quadrupole_coupling_size_MHz": 0.136, "highest_NQR_line_MHz": 0.071}, "B2": {"Vzz_1e21_V_per_m2": -0.09, "asymmetry": 0.38, "Vzz_axis": "at 20° to the line to its nearest atom, an H", "isotope": "11B", "quadrupole_coupling_size_MHz": 0.088, "highest_NQR_line_MHz": 0.045}, "B3": {"Vzz_1e21_V_per_m2": 0.125, "asymmetry": 0.73, "Vzz_axis": "towards a neighbouring H", "isotope": "11B", "quadrupole_coupling_size_MHz": 0.123, "highest_NQR_line_MHz": 0.067}, "H1": {"Vzz_1e21_V_per_m2": 1.76, "asymmetry": 0.13, "isotope": "2H", "quadrupole_coupling_size_MHz": 0.122, "highest_NQR_line_MHz": 0.095}, "H2": {"Vzz_1e21_V_per_m2": 1.81, "asymmetry": 0.14, "isotope": "2H", "quadrupole_coupling_size_MHz": 0.125, "highest_NQR_line_MHz": 0.098}, "H3": {"Vzz_1e21_V_per_m2": 1.8, "asymmetry": 0.17, "isotope": "2H", "quadrupole_coupling_size_MHz": 0.124, "highest_NQR_line_MHz": 0.098}, "H4": {"Vzz_1e21_V_per_m2": 1.77, "asymmetry": 0.09, "isotope": "2H", "quadrupole_coupling_size_MHz": 0.122, "highest_NQR_line_MHz": 0.094}, "H5": {"Vzz_1e21_V_per_m2": 1.82, "asymmetry": 0.11, "isotope": "2H", "quadrupole_coupling_size_MHz": 0.126, "highest_NQR_line_MHz": 0.098}, "H6": {"Vzz_1e21_V_per_m2": 1.75, "asymmetry": 0.08, "isotope": "2H", "quadrupole_coupling_size_MHz": 0.121, "highest_NQR_line_MHz": 0.093}, "H7": {"Vzz_1e21_V_per_m2": 1.77, "asymmetry": 0.08, "isotope": "2H", "quadrupole_coupling_size_MHz": 0.123, "highest_NQR_line_MHz": 0.094}, "H8": {"Vzz_1e21_V_per_m2": 1.79, "asymmetry": 0.1, "isotope": "2H", "quadrupole_coupling_size_MHz": 0.123, "highest_NQR_line_MHz": 0.096}, "H9": {"Vzz_1e21_V_per_m2": 1.79, "asymmetry": 0.12, "isotope": "2H", "quadrupole_coupling_size_MHz": 0.124, "highest_NQR_line_MHz": 0.097}, "H10": {"Vzz_1e21_V_per_m2": 1.74, "asymmetry": 0.08, "isotope": "2H", "quadrupole_coupling_size_MHz": 0.121, "highest_NQR_line_MHz": 0.093}, "H11": {"Vzz_1e21_V_per_m2": 1.82, "asymmetry": 0.11, "isotope": "2H", "quadrupole_coupling_size_MHz": 0.126, "highest_NQR_line_MHz": 0.098}, "H12": {"Vzz_1e21_V_per_m2": 1.86, "asymmetry": 0.15, "isotope": "2H", "quadrupole_coupling_size_MHz": 0.129, "highest_NQR_line_MHz": 0.101}}}, "ground_state": {"method": "r²SCAN", "program": "dft", "energy_above_hull_meV_per_atom": 0, "magnetic_order": "none"}, "notes_on_the_results": {"notes": ["By Löwdin's projections, B1's p orbital along the axis of Vzz holds 0.94 electrons, and the two across it 0.93 each on average; B2's p orbital along the axis of Vzz holds 0.94 electrons, and the two across it 0.95 each on average; B3's p orbital along the axis of Vzz holds 0.92 electrons, and the two across it 0.96 each on average. These counts move charge from anions to cations, so they compare only between sites with like neighbours, and to about 0.03 electron. In our tests an imbalance of under 0.2 electron followed the gradient poorly.", "The remaining notes are on the crystal's structure and ground state.", "The crystal's relaxation moved far from the starting structure."]}, "run_times": {"this_property": ["r²SCAN single point with electric field gradients (68 atoms, 72 k-points): 18 s on 16 vCPUs (AMD EPYC).", "r²SCAN single point (68 atoms, 72 k-points): 35 s on 16 vCPUs (AMD EPYC).", "Together these used 14 vCPU-minutes."]}}